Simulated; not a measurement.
{"formula": "Ca2Au3Zn5", "space_group": "P-4m2", "property": "Bader charges", "method": {"name": "r²SCAN, with Bader's analysis of the density", "program": "our DFT code", "known_error": "In our tests on over 100 crystals, our DFT code's and VASP's mean charges of an element differed by 0.01 e in the median, and by about 0.3 e at most, in perchlorates, where our DFT code's match a calculation with all the electrons."}, "notes": ["Sites are numbered by element in the order of the structure's list, and are given only where an element's atoms differ by 0.05 e or more.", "A Bader charge is not an oxidation state: in a salt it's usually smaller, and in an alloy it also counts how the atoms share the space.", "Our own script averages the atoms' charges, and gives any maximum of the density on a bond between two like atoms of a non-metal or metalloid to those atoms.", "Electrons between the atoms, as in an electride, count as an atom's unless the density has a maximum there.", "The values leave out spin–orbit coupling."], "values": {"mean_charges_e": {"Ca": 1.44, "Au": -0.81, "Zn": -0.09}, "charges_of_unlike_sites_e": {"Au1": -0.5, "Au2": -0.96, "Zn1": 0.48, "Zn2": -0.17, "Zn3": -0.17, "Zn4": -0.29}, "mean_basin_volumes_Å3": {"Ca": 14.0, "Au": 25.7, "Zn": 17.9}}, "structure": {"cell": {"a": 4.026, "c": 11.996}, "sites": [["Ca", "2g", 0, 0.5, 0.2575], ["Au", "1a", 0, 0, 0], ["Au", "2g", 0, 0.5, 0.8413], ["Zn", "1b", 0.5, 0.5, 0], ["Zn", "1c", 0.5, 0.5, 0.5], ["Zn", "1d", 0, 0, 0.5], ["Zn", "2g", 0, 0.5, 0.6301]], "relaxed_in": "r²SCAN", "starting_structure": "a calculated one from the Alexandria database"}, "ground_state": {"method": "r²SCAN", "program": "our DFT code", "energy_above_hull_meV_per_atom": 93, "magnetic_order": "none"}, "run_times": {"this_property": ["Our DFT code, r²SCAN single point with Bader charges (10 atoms, 432 k-points): 62 s on 4 vCPUs (Intel Xeon)."]}}